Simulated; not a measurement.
{"formula": "BaPd2Cu3", "space_group": "P6/mmm", "property": "electric field gradients and quadrupole couplings", "method": {"name": "r²SCAN", "program": "our DFT code", "known_error": "In our tests on 74 crystals, 83 quadrupole couplings of various elements lay typically 10% from the measured ones, and within 25% four times in five, though small ones can be far off."}, "notes": ["The gradients are for atoms at rest. Vzz is the tensor's principal value of largest size. A coupling is the size of eQVzz/h, for the isotope's tabulated quadrupole moment Q (Stone, IAEA, INDC(NDS)-0833, 2021).", "The gradient at Pd is what is left of large parts that cancel. In our repeats of gradients over 0.3 × 10²¹ V/m² that passed our other checks, our DFT code's and VASP's sizes differed by over a quarter at 3 of 36 sites of Pd and 12 of 55 of Pt."], "caution": "Some of these results are doubtful; see the notes after them.", "values": {"sites": {"Ba": {"Vzz_1e21_V_per_m2": 12.2, "asymmetry": 0.0, "isotope": "137Ba", "quadrupole_coupling_size_MHz": 69.4, "highest_NQR_line_MHz": 34.7}, "Pd": {"Vzz_1e21_V_per_m2": -8.47, "asymmetry": 0.0, "isotope": "105Pd", "quadrupole_coupling_size_MHz": 135, "highest_NQR_line_MHz": 40.5}, "Cu": {"Vzz_1e21_V_per_m2": 6.1, "asymmetry": 0.42, "Vzz_axis": "at right angles to c", "isotope": "63Cu", "quadrupole_coupling_size_MHz": 32.5, "highest_NQR_line_MHz": 16.7}}}, "structure": {"cell": {"a": 5.409, "c": 4.181}, "sites": [["Ba", "1a", 0, 0, 0], ["Pd", "2c", "1/3", "2/3", 0], ["Cu", "3g", 0.5, 0, 0.5]], "relaxed_in": "r²SCAN", "starting_structure": "a calculated one from the Alexandria database"}, "ground_state": {"method": "r²SCAN", "program": "our DFT code", "energy_above_hull_meV_per_atom": 88, "magnetic_order": "none"}, "notes_on_the_results": {"notes": ["By Löwdin's projections, Cu's d orbitals hold 9.78 electrons, and dxy + dx²−y² − (dxz + dyz)/2 − dz² is −0.02, with z along the axis of Vzz. These counts move charge from anions to cations, so they compare only between sites with like neighbours, and to about 0.03 electron. A positive imbalance makes Vzz more positive, but uneven p orbitals, which aren't counted, often outweigh it.", "At Ba and Pd, a coarser mesh of k-points may change the gradient by up to a quarter, or by 0.04 × 10²¹ V/m² where it is small."]}, "run_times": {"this_property": ["Our DFT code, r²SCAN single point with electric field gradients, 2 runs (6 atoms): 27 s (4,500 k-points) and 29 s (2,160 k-points) on 4 vCPUs.", "Our DFT code, r²SCAN single point (6 atoms, 972 k-points): 21 s on 4 vCPUs (Intel Xeon).", "Together these used 5.1 vCPU-minutes."]}}